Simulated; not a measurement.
{"formula": "C4H5LiO2", "space_group": "C2/c", "property": "surface energy and band edges", "of": {"face": "(4 0 -1)", "termination": "H (out of H2C), with HC (out of H2C) at 0.92 Å and LiH2C2O at 1.24 Å beneath it as cut"}, "method": {"name": "r²SCAN+rVV10 on a slab, with HSE06 for the band edges that are marked so", "program": "dft", "known_error": "In our tests on ten faces, ionisation energies were on average 0.4 eV off in HSE06 and 0.8 in r²SCAN, and up to 1.1 and 1.7 too low (MgO), and seven faces' affinities 0.3 and 0.4 eV off on average, and up to 0.9 and 1.2; the surface energy is untested."}, "notes": ["Layers, chains or molecules can stay where the learned potential left them, with forces under the limit, so the outer atoms' moves are unsure.", "The cut isn't flat, but goes round some atoms.", "The cut breaks 2.2 Li–O (2.03 Å) bonds per nm², for the two new faces together.", "The slab is bare and stoichiometric. A learned potential (PET-OMat) chose its cut and starting positions, from which r²SCAN+rVV10 relaxed it, with its middle held. A reconstruction may have been missed.", "The remaining notes are on the crystal's structure and ground state.", "The gap in r²SCAN+rVV10 is typically 20 to 30% too narrow, by our tests."], "values": {"surface_energy_J_per_m2": 0.15, "ionisation_energy_eV": 6.34, "electron_affinity_eV": 2.3, "ionisation_energy_hse06_eV": 6.89, "electron_affinity_hse06_eV": 1.87, "gap_at_face_eV": 4.04, "tensile_surface_stress_averaged_over_directions_N_per_m": -0.1, "outer_atoms_move_out_from_slab_middle_A": {"H": 0.08}}, "structure": {"cell": {"a": 21.005, "b": 5.039, "c": 8.522, "beta": 104.27}, "sites": [["Li", "8f", 0.2459, 0.1477, 0.1474], ["H", "8f", 0.0055, 0.2856, 0.1081], ["H", "8f", 0.0564, 0.0002, 0.1263], ["H", "8f", 0.0678, 0.2726, 0.0041], ["H", "8f", 0.1079, 0.4445, 0.7551], ["H", "8f", 0.1359, -0.0057, 0.3925], ["C", "8f", 0.0557, 0.2162, 0.1173], ["C", "8f", 0.1025, 0.3406, 0.2569], ["C", "8f", 0.1386, 0.2088, 0.3841], ["C", "8f", 0.1839, 0.3442, 0.5214], ["O", "8f", 0.1966, 0.4125, 0.0088], ["O", "8f", 0.2082, 0.2066, 0.6466]], "relaxed_in": "r²SCAN+rVV10", "starting_structure": "a measured one from the Crystallography Open Database", "slab": {"atoms": 240, "thickness_A": 24.5, "surface_cell": {"a": 5.04, "b": 17.86, "gamma": 81.9}}}, "ground_state": {"method": "r²SCAN+rVV10", "program": "dft", "energy_above_hull_meV_per_atom": 129, "magnetic_order": "none"}, "notes_on_the_results": {"notes": ["The remaining notes are on the crystal's structure and ground state.", "Its volume ends 8% smaller than in the measured structure from which it began. The calculation leaves out thermal and zero-point expansion."]}, "run_times": {"this_property": ["The learned potential PET-OMat, first guess at the structure, which DFT may not use (48 atoms): 19 s on 4 vCPUs (AMD EPYC).", "The learned potential PET-OMat, screening and relaxations of candidate slabs, 5 runs: from 16 s (at most 128 atoms) to 50 min (at most 200 atoms, 11 faces) on 16 vCPUs (AMD EPYC), summing to 84 min.", "r²SCAN+rVV10 relaxation in a fixed cell, 6 runs (cell with vacuum): from 31 s (96 atoms, 8 k-points, 6 steps) to 2.5 min (240 atoms, 4 k-points, 16 steps) on 16 vCPUs (AMD EPYC), summing to 7.1 min.", "r²SCAN+rVV10 single point, 12 runs: from 6 s (48 atoms, 40 k-points) to 65 s (240 atoms, 8 k-points, cell with vacuum) on 16 vCPUs (AMD EPYC), summing to 3.9 min.", "r²SCAN+rVV10 single point with band energies, 5 runs: from 6 s (48 atoms, 15 k-points, bands at 1 k-point) to 2.2 min (240 atoms, 8 k-points, bands at 22 k-points, cell with vacuum) on 16 vCPUs (AMD EPYC), summing to 4.1 min.", "HSE06 single point with band energies (48 atoms, 15 k-points, bands at 4 k-points): 28 s on 16 vCPUs (AMD EPYC).", "HSE06 single point, 3 runs (cell with vacuum): from 31 s (96 atoms, 3 k-points) to 92 s (144 atoms, 3 k-points) on 16 vCPUs (AMD EPYC), summing to 2.9 min.", "Together these used 27 vCPU-hours.", "These runs were for 3 cuts of its faces together."]}}